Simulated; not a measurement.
{"series": "Ions by the loss of CF3 from Si(CF3)X2, in the gas", "what_changes": "the ligand X", "about": "These values are gathered from the members' own records, and the series may have further members that aren't given here. A pair of members is compared in the methods that have both. The methods disagree on it if two put it in opposite orders, each by more than any stated margin, and it's otherwise too close to tell if one is within that margin. Signs are counted likewise. A percentage is null where the mean size is within the margin. Agreement between methods doesn't show that they're right.", "quantities": [{"quantity": "the threshold at 0 K of dissociative attachment, with the electron on what is lost, in eV", "methods_and_checks": ["A threshold is the least energy that an electron has to bring for the parts at rest, with no barrier or resonance calculated, and a negative one means that the step gives out energy. Single points in PySCF, in a triple-zeta basis with diffuse functions (quadruple zeta for CCSD(T)), on ωB97X-D3(BJ) structures, with a shared spin–orbit shift and, unless the value is vertical, zero-point energy. A member may never have been made. Each ion has the lowest form that any start reached. Other isomers weren't searched for, and may lie lower. Thresholds of attachment aren't checked against measurements."], "members": [{"member": "e⁻ + SiH2(CF3) → SiH2 + CF3⁻ (X = H)", "ωB97M-V": 0.72, "PBE0-D3(BJ)": 1.19, "r²SCAN-D4": 1.26, "B2GP-PLYP-D3(BJ)": 0.97, "CCSD(T)": 0.84}, {"member": "e⁻ + SiMe2(CF3) → SiMe2 + CF3⁻ (X = Me)", "ωB97M-V": 0.8, "PBE0-D3(BJ)": 1.25, "r²SCAN-D4": 1.31, "B2GP-PLYP-D3(BJ)": 1.04, "CCSD(T)": 0.92}, {"member": "e⁻ + Si(CF3)F2 → SiF2 + CF3⁻ (X = F)", "ωB97M-V": -0.54, "PBE0-D3(BJ)": -0.02, "r²SCAN-D4": 0.06, "B2GP-PLYP-D3(BJ)": -0.25, "CCSD(T)": -0.37}, {"member": "e⁻ + Si(CF3)Cl2 → SiCl2 + CF3⁻ (X = Cl)", "ωB97M-V": -0.22, "PBE0-D3(BJ)": 0.24, "r²SCAN-D4": 0.31, "B2GP-PLYP-D3(BJ)": 0.03, "CCSD(T)": -0.07}], "agreement": {"margin": 0.05, "all methods": {"on_each_member's_sign": {"agree": 2, "disagree": 2}, "on_each_pair's_order": {"agree": 5, "disagree": 0, "too_close_to_tell": 1}}, "PBE0-D3(BJ) against ωB97M-V": {"on_each_member's_sign": {"agree": 2, "disagree": 1, "too_close_to_tell": 1}, "on_each_pair's_order": {"agree": 6, "disagree": 0}, "mean_difference": 0.475, "mean_absolute_difference_as_percent_of_the_mean_size": 83.3, "mean_absolute_difference_in_changes_between_members_as_percent_of_their_mean_size": 4.4}, "r²SCAN-D4 against ωB97M-V": {"on_each_member's_sign": {"agree": 2, "disagree": 2}, "on_each_pair's_order": {"agree": 5, "disagree": 0, "too_close_to_tell": 1}, "mean_difference": 0.545, "mean_absolute_difference_as_percent_of_the_mean_size": 95.6, "mean_absolute_difference_in_changes_between_members_as_percent_of_their_mean_size": 5.6}, "B2GP-PLYP-D3(BJ) against ωB97M-V": {"on_each_member's_sign": {"agree": 3, "disagree": 0, "too_close_to_tell": 1}, "on_each_pair's_order": {"agree": 6, "disagree": 0}, "mean_difference": 0.258, "mean_absolute_difference_as_percent_of_the_mean_size": 45.2, "mean_absolute_difference_in_changes_between_members_as_percent_of_their_mean_size": 3.0}, "CCSD(T) against ωB97M-V": {"on_each_member's_sign": {"agree": 4, "disagree": 0}, "on_each_pair's_order": {"agree": 6, "disagree": 0}, "mean_difference": 0.14, "mean_absolute_difference_as_percent_of_the_mean_size": 24.6, "mean_absolute_difference_in_changes_between_members_as_percent_of_their_mean_size": 3.6}}}, {"quantity": "the threshold at 0 K of dissociative ionisation, in eV", "methods_and_checks": ["A threshold is the least energy that an electron has to bring for the parts at rest, with no barrier or resonance calculated, and a negative one means that the step gives out energy. Single points in PySCF, in a triple-zeta basis with diffuse functions (quadruple zeta for CCSD(T)), on ωB97X-D3(BJ) structures, with a shared spin–orbit shift and, unless the value is vertical, zero-point energy. A member may never have been made. Each ion has the lowest form that any start reached. Other isomers weren't searched for, and may lie lower. The check that follows covers only the members that are marked as within it. On 16 measured thresholds of dissociative ionisation (of halomethanes, three hydrides and three carbonyls), ωB97M-V is off by a mean of 0.25 eV (2.1%), which passes the limit of 3% that was set beforehand, as do its trends."], "members": [{"member": "e⁻ + SiH2(CF3) → SiH2⁺ + CF3 + 2 e⁻ (X = H)", "ωB97M-V": 11.61, "PBE0-D3(BJ)": 11.62, "r²SCAN-D4": 11.63, "B2GP-PLYP-D3(BJ)": 11.53, "CCSD(T)": 11.71}, {"member": "e⁻ + SiMe2(CF3) → SiMe2⁺ + CF3 + 2 e⁻ (X = Me)", "ωB97M-V": 10.38, "PBE0-D3(BJ)": 10.31, "r²SCAN-D4": 10.29, "B2GP-PLYP-D3(BJ)": 10.33, "CCSD(T)": 10.53}, {"member": "e⁻ + Si(CF3)F2 → SiF2⁺ + CF3 + 2 e⁻ (X = F)", "ωB97M-V": 12.09, "PBE0-D3(BJ)": 12.09, "r²SCAN-D4": 12.01, "B2GP-PLYP-D3(BJ)": 12.04, "CCSD(T)": 12.16}, {"member": "e⁻ + Si(CF3)Cl2 → SiCl2⁺ + CF3 + 2 e⁻ (X = Cl)", "ωB97M-V": 11.24, "PBE0-D3(BJ)": 11.2, "r²SCAN-D4": 11.14, "B2GP-PLYP-D3(BJ)": 11.19, "CCSD(T)": 11.32}], "agreement": {"margin": 0.05, "all methods": {"on_each_member's_sign": {"agree": 4, "disagree": 0}, "on_each_pair's_order": {"agree": 6, "disagree": 0}}, "PBE0-D3(BJ) against ωB97M-V": {"on_each_member's_sign": {"agree": 4, "disagree": 0}, "on_each_pair's_order": {"agree": 6, "disagree": 0}, "mean_difference": -0.025, "mean_absolute_difference_as_percent_of_the_mean_size": 0.3, "mean_absolute_difference_in_changes_between_members_as_percent_of_their_mean_size": 5.1}, "r²SCAN-D4 against ωB97M-V": {"on_each_member's_sign": {"agree": 4, "disagree": 0}, "on_each_pair's_order": {"agree": 6, "disagree": 0}, "mean_difference": -0.0625, "mean_absolute_difference_as_percent_of_the_mean_size": 0.6, "mean_absolute_difference_in_changes_between_members_as_percent_of_their_mean_size": 6.7}, "B2GP-PLYP-D3(BJ) against ωB97M-V": {"on_each_member's_sign": {"agree": 4, "disagree": 0}, "on_each_pair's_order": {"agree": 6, "disagree": 0}, "mean_difference": -0.0575, "mean_absolute_difference_as_percent_of_the_mean_size": 0.5, "mean_absolute_difference_in_changes_between_members_as_percent_of_their_mean_size": 1.6}, "CCSD(T) against ωB97M-V": {"on_each_member's_sign": {"agree": 4, "disagree": 0}, "on_each_pair's_order": {"agree": 6, "disagree": 0}, "mean_difference": 0.1, "mean_absolute_difference_as_percent_of_the_mean_size": 0.9, "mean_absolute_difference_in_changes_between_members_as_percent_of_their_mean_size": 4.7}}}, {"quantity": "the threshold at 0 K of dissociative attachment, with the electron on what remains, in eV", "methods_and_checks": ["A threshold is the least energy that an electron has to bring for the parts at rest, with no barrier or resonance calculated, and a negative one means that the step gives out energy. Single points in PySCF, in a triple-zeta basis with diffuse functions (quadruple zeta for CCSD(T)), on ωB97X-D3(BJ) structures, with a shared spin–orbit shift and, unless the value is vertical, zero-point energy. A member may never have been made. Each ion has the lowest form that any start reached. Other isomers weren't searched for, and may lie lower. Thresholds of attachment aren't checked against measurements."], "members": [{"member": "e⁻ + SiH2(CF3) → SiH2⁻ + CF3 (X = H)", "ωB97M-V": 1.58, "PBE0-D3(BJ)": 1.44, "r²SCAN-D4": 1.39, "B2GP-PLYP-D3(BJ)": 1.6, "CCSD(T)": 1.54}, {"member": "e⁻ + SiMe2(CF3) → SiMe2⁻ + CF3 (X = Me)", "ωB97M-V": 2.32, "PBE0-D3(BJ)": 2.19, "r²SCAN-D4": 2.16, "B2GP-PLYP-D3(BJ)": 2.28, "CCSD(T)": 2.24}, {"member": "e⁻ + Si(CF3)F2 → SiF2⁻ + CF3 (X = F)", "ωB97M-V": 1.09, "PBE0-D3(BJ)": 1.02, "r²SCAN-D4": 1.07, "B2GP-PLYP-D3(BJ)": 1.13, "CCSD(T)": 1.15}, {"member": "e⁻ + Si(CF3)Cl2 → SiCl2⁻ + CF3 (X = Cl)", "ωB97M-V": 0.54, "PBE0-D3(BJ)": 0.44, "r²SCAN-D4": 0.47, "B2GP-PLYP-D3(BJ)": 0.52, "CCSD(T)": 0.53}], "agreement": {"margin": 0.05, "all methods": {"on_each_member's_sign": {"agree": 4, "disagree": 0}, "on_each_pair's_order": {"agree": 6, "disagree": 0}}, "PBE0-D3(BJ) against ωB97M-V": {"on_each_member's_sign": {"agree": 4, "disagree": 0}, "on_each_pair's_order": {"agree": 6, "disagree": 0}, "mean_difference": -0.11, "mean_absolute_difference_as_percent_of_the_mean_size": 8.0, "mean_absolute_difference_in_changes_between_members_as_percent_of_their_mean_size": 4.1}, "r²SCAN-D4 against ωB97M-V": {"on_each_member's_sign": {"agree": 4, "disagree": 0}, "on_each_pair's_order": {"agree": 6, "disagree": 0}, "mean_difference": -0.11, "mean_absolute_difference_as_percent_of_the_mean_size": 8.0, "mean_absolute_difference_in_changes_between_members_as_percent_of_their_mean_size": 10.3}, "B2GP-PLYP-D3(BJ) against ωB97M-V": {"on_each_member's_sign": {"agree": 4, "disagree": 0}, "on_each_pair's_order": {"agree": 6, "disagree": 0}, "mean_difference": 0.0, "mean_absolute_difference_as_percent_of_the_mean_size": 2.2, "mean_absolute_difference_in_changes_between_members_as_percent_of_their_mean_size": 4.8}, "CCSD(T) against ωB97M-V": {"on_each_member's_sign": {"agree": 4, "disagree": 0}, "on_each_pair's_order": {"agree": 6, "disagree": 0}, "mean_difference": -0.0175, "mean_absolute_difference_as_percent_of_the_mean_size": 3.4, "mean_absolute_difference_in_changes_between_members_as_percent_of_their_mean_size": 7.7}}}]}